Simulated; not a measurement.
{"formula": "PtCu2Au2", "space_group": "Cmmm", "property": "plasma frequency and Fermi velocity", "method": {"name": "r²SCAN", "program": "The DFT code and BoltzTraP2 26.3.1", "known_error": "In our tests on 28 metals, its plasma frequencies missed the measured ones by 13% in the median and were mostly too high, most of all in the magnets Fe and FeSn, at 1.7 and 2.6 times the measured."}, "notes": ["BoltzTraP2 interpolated the bands from 1170 irreducible k-points. The sums over the Fermi surface are at 300 K, without spin–orbit coupling. The plasma frequency is Drude's, unscreened. All electrons are taken to have one mean free path λ, which isn't calculated. Correlations that make electrons heavier are left out."], "caution": "The crystal's structure or ground state is in some doubt; see the notes after the results.", "structure": {"cell": {"a": 2.805, "b": 19.158, "c": 2.791}, "sites": [["Pt", "2a", 0, 0, 0], ["Cu", "4j", 0, 0.4101, 0.5], ["Au", "4i", 0, 0.1851, 0]], "relaxed_in": "r²SCAN", "starting_structure": "a calculated one from the Alexandria database"}, "values": {"plasma_frequency_eV": 7.07, "rms_fermi_velocity_1e5_m_per_s": 9.42, "resistivity_times_mean_free_path_1e-16_ohm_m2": 9.48, "lowest_plasma_frequency_eV": 6.95, "highest_plasma_frequency_eV": 7.16, "resistivity_times_mean_free_path_along_best_axis_1e-16_ohm_m2": 8.95, "resistivity_times_mean_free_path_along_worst_axis_1e-16_ohm_m2": 10.5}, "ground_state": {"method": "r²SCAN", "program": "dft", "energy_above_hull_meV_per_atom": 16, "magnetic_order": "none"}, "notes_on_the_results": {"notes": ["The plasma frequency is 7.16 eV along c, 7.10 along a and 6.95 along b, with a root mean square of 7.07. On their own k-mesh, these sums have 0.32 states per eV and atom at the Fermi level.", "The resistivity times λ is 8.95 × 10⁻¹⁶ Ω m² along c, 9.12 along a and 10.5 along b, with a harmonic mean of 9.48.", "The remaining notes are on the crystal's structure and ground state.", "Another structure of this formula, one from our own calculations in space group I4/mmm, lies 16 meV per atom below the crystal."]}, "run_times": {"this_property": ["r²SCAN single point with band energies, 4 runs (5 atoms, 630 k-points): from 21 s (bands at 189 k-points) to 27 s (bands at 320 k-points) on 4 vCPUs (AMD EPYC), summing to 94 s.", "r²SCAN single point with band energies (5 atoms, 630 k-points, bands at 1,170 k-points): 13 s on 16 vCPUs (AMD EPYC).", "BoltzTraP2, band interpolation and Boltzmann transport, 3 runs (5 atoms, 5 bands): from 7 s (473 irreducible k-points) to 13 s (1,170 irreducible k-points) on 4 vCPUs (AMD EPYC), summing to 28 s.", "Together these used 12 vCPU-minutes."]}}